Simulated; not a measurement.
{"formula": "Sr4Bi4Mn2Nb4O23", "space_group": "C2/m", "property": "magnetic ground state among collinear orders", "method": {"name": "r²SCAN+U (U = 1.7 eV on Mn)", "program": "dft", "known_error": "On oxides and halides with a U in our tests, it told rightly whether a magnet has a net moment or is an antiferromagnet in 158 of 184, missed measured ordered moments by 0.3 μB on average, and gave an order to 10 of 11 that really have none. Its competing phases and elements may have used any of our builds. Put on one zero, their energies agreed within 0.13 meV per atom in nine of ten, but about one magnetic run in fifty ended in another state."}, "notes": ["The moments are spins alone, and a site's is that within a sphere whose radius is about 0.4 of its atom's shortest bond.", "The values with spin–orbit coupling rest on a further run, with no atom moved and the spins started along c. All the others leave it out.", "In our tests on oxides, the gap in r²SCAN with a U missed measured ones by 0.5 eV on average, and was about as often too wide as too narrow."], "caution": "Some of these results are doubtful; see the notes after them.", "structure": {"cell": {"a": 5.54, "b": 32.309, "c": 5.536, "beta": 90.18}, "sites": [["Sr", "8j", 0.242, 0.0573, 0.7572], ["Bi", "8j", 0.2131, 0.2115, 0.7553], ["Mn", "4i", 0.2497, 0, 0.2478], ["Nb", "8j", 0.2514, 0.3766, 0.7495], ["O", "2a", 0, 0, 0], ["O", "2b", 0, 0.5, 0], ["O", "2c", 0, 0, 0.5], ["O", "4g", 0, 0.1077, 0], ["O", "4g", 0, 0.2515, 0], ["O", "4g", 0, 0.3809, 0], ["O", "4h", 0, 0.1147, 0.5], ["O", "4h", 0, 0.2499, 0.5], ["O", "4h", 0, 0.3714, 0.5], ["O", "8j", 0.2066, 0.4417, 0.7131], ["O", "8j", 0.1795, 0.1797, 0.2156]], "relaxed_in": "r²SCAN+U (U = 1.7 eV on Mn)", "starting_structure": "a calculated one from the Materials Project"}, "values": {"magnetic_order": "antiferromagnetic", "kind_of_order_is_decided_in_this_method": true, "net_moment_μB_per_formula_unit": 0.0, "site_moments_μB": {"Mn": [3.12, -3.12]}, "with_spin_orbit": {"sizes_of_spin_moments_μB": {"Mn": 3.11}}, "without_it_on_the_same_k_points": {"sizes_of_spin_moments_μB": {"Mn": 3.12}}, "list_of_orders": [{"order": "the ground state's order (spins opposed in all of the Mn–Mn pairs at 3.87 Å, all of the bridged Mn–Mn pairs at 3.93 Å, all of the other Mn–Mn pairs at 3.94 Å, all of the Mn–Mn pairs at 3.95 Å and all at 16.38 Å)", "energy_meV_per_magnetic_atom": -72}, {"order": "spins opposed in all of the Mn–Mn pairs at 3.87 Å, all of the bridged Mn–Mn pairs at 3.93 Å, all of the other Mn–Mn pairs at 3.94 Å, all of the Mn–Mn pairs at 3.95 Å and none at 16.38 Å", "energy_meV_per_magnetic_atom": -72}, {"order": "spins opposed in all of the Mn–Mn pairs at 3.87 Å, none of the bridged Mn–Mn pairs at 3.93 Å, all of the other Mn–Mn pairs at 3.94 Å, none of the Mn–Mn pairs at 3.95 Å and half at 16.38 Å", "energy_meV_per_magnetic_atom": -55}, {"order": "parallel spins", "energy_meV_per_magnetic_atom": 0}]}, "ground_state": {"method": "r²SCAN+U", "program": "dft", "energy_above_hull_meV_per_atom": 35}, "notes_on_the_results": {"notes": ["By their coarse meshes of k-points, the list's energies can be several meV off.", "The crystal's relaxation moved far from the starting structure.", "Spins are opposed in all of the Mn–Mn pairs at 3.89 Å and in all at 3.91 Å. The spins form alternating (001) layers, 2.8 Å apart. The pairs that O bridges at over 140° are Mn–O–Mn at 3.89 to 3.94 Å (180°), all opposed.", "This is the lowest state found from 12 collinear starts. The list's distances and energies, per Mn, are from rougher runs with fewer k-points, on the structure relaxed from parallel spins. With the two compared states relaxed and with the full k-points, this state lies 79 meV per Mn below parallel spins. The list leaves out further states, from −50 up. In the list, the state at 0 is a metal.", "The electrons with a U may settle in several states, and this is the lowest that a search found in this cell."]}}